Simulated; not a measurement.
{"formula": "PdTi3Se6", "space_group": "R-3", "property": "Bader charges", "method": {"name": "r²SCAN, with Bader's analysis of the density", "program": "our DFT code", "known_error": "In our tests on over 100 crystals, our DFT code's and VASP's mean charges of an element differed by 0.01 e in the median, and by about 0.3 e at most, in perchlorates, where our DFT code's match a calculation with all the electrons."}, "notes": ["A Bader charge is not an oxidation state: in a salt it's usually smaller, and in an alloy it also counts how the atoms share the space.", "Our own script averages the atoms' charges, and gives any maximum of the density on a bond between two like atoms of a non-metal or metalloid to those atoms.", "Electrons between the atoms, as in an electride, count as an atom's unless the density has a maximum there."], "structure": {"cell": {"a": 6.213, "c": 18.597}, "sites": [["Pd", "3a", 0, 0, 0], ["Ti", "3b", 0, 0, 0.5], ["Ti", "6c", 0, 0, 0.1655], ["Se", "18f", 0.0007, 0.3397, 0.915]], "relaxed_in": "r²SCAN", "starting_structure": "a calculated one from the Open Quantum Materials Database"}, "values": {"mean_charges_e": {"Pd": 0.21, "Ti": 1.66, "Se": -0.87}, "mean_basin_volumes_Å3": {"Pd": 17.1, "Ti": 9.7, "Se": 26.8}}, "ground_state": {"method": "r²SCAN", "program": "our DFT code", "energy_above_hull_meV_per_atom": 9, "magnetic_order": "none"}, "run_times": {"this_property": ["Our DFT code, r²SCAN single point with Bader charges (10 atoms, 448 k-points): 11 s on 16 vCPUs (AMD EPYC)."]}}